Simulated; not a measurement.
{"formula": "CoNiSi", "space_group": "Pnma", "property": "orbital make-up of the electronic states", "method": {"name": "r²SCAN, with Löwdin's projections of the states", "program": "our DFT code", "known_error": "In our tests on 61 crystals, our DFT code and VASP agreed within 0.05 eV on a centre and 1 point on a share nine times in ten, but another choice of orbitals often changes a share by 10 to 60% of itself, and typically moves a centre by 0.1 eV, or by 0.3 for an early metal's d and 0.7 for a metal's p."}, "notes": ["Our DFT code projects the states on free atoms' orbitals, made orthogonal by Löwdin's method, and our own script averages over energy, so counts and shares are approximate.", "A shell's centre is the mean energy of the middle 80% of its filled states, over all its element's atoms, and its marks are the means around their 10% and 90% points. Its count includes its share of the bonds, so a formally empty shell has one too.", "Energies are from the Fermi level, and states are counted down to −12 eV, or −17 for Si 3p. A shell may have gaps between its marks, so its centre is a mean and needn't be a level. Weight in a distant band can pull a mark far out, and the centre too.", "Densities of states are of both spins, and are converged to about 5%, except beside narrow peaks and in dips. Those at the Fermi level are averaged over about 0.1 eV, so beside a steep edge they take in its tail.", "The rest of the states lies in shells that aren't named, such as most elements' outer s, or in no orbital, as between the atoms. Most metals' empty p shells aren't projected on, so their neighbours' counts and shares take in part of that weight.", "The remaining notes are on the crystal's structure and ground state.", "A crystal with this formula and space group has been made, but this one began from another, predicted structure, and needn't have the same arrangement of atoms.", "r²SCAN puts the magnetic metals Cr, Fe and Co too low in energy beside many of their compounds, so one that has been made can seem unstable, most of all where that element is among its competing phases.", "r²SCAN can give a metal moments that are too large, or that the real one lacks, and can choose the wrong order."], "structure": {"cell": {"a": 4.869, "b": 3.697, "c": 7}, "sites": [["Co", "4c", 0.1749, 0.25, 0.0649], ["Ni", "4c", 0.0384, 0.25, 0.7142], ["Si", "4c", 0.2097, 0.25, 0.3928]], "relaxed_in": "r²SCAN", "starting_structure": "a calculated one from the Alexandria database"}, "values": {"filled_shells": {"Co 3d": {"electrons_per_atom": 8.0, "centre_eV": -2.08, "lower_mark_eV": -4.6, "upper_mark_eV": -0.7}, "Ni 3d": {"electrons_per_atom": 8.9, "centre_eV": -2.43, "lower_mark_eV": -4.6, "upper_mark_eV": -0.9}, "Si 3p": {"electrons_per_atom": 3.0, "centre_eV": -4.96, "lower_mark_eV": -8.0, "upper_mark_eV": -2.0}}, "states_at_the_fermi_level_per_eV_per_atom": 0.43, "mean_states_per_eV_per_atom_in_ranges_from_the_fermi_level": {"−1.5 to 0 eV": 1.26, "−0.3 to 0 eV": 0.53, "0 to 0.3 eV": 0.5, "0 to 1.5 eV": 0.41}, "shares_at_the_fermi_level_percent": {"Co 3d": 47, "Ni 3d": 37, "Si 3p": 10, "the rest": 6}, "states_at_the_fermi_level_per_eV_per_atom_of_its_element": {"Co 3d": 0.61, "Ni 3d": 0.48, "Si 3p": 0.13}}, "ground_state": {"method": "r²SCAN", "program": "our DFT code", "energy_above_hull_meV_per_atom": 16, "magnetic_order": "ferromagnetic"}, "notes_on_the_results": {"notes": ["Within 1.5 eV of the Fermi level the density of states, per eV and atom and averaged over about 0.1 eV, is highest (2.13) at the lower end of that range. Within 1.5 eV of the Fermi level it is lowest (0.32) at +0.80 eV.", "The remaining notes are on the crystal's structure and ground state.", "Another structure of this formula, one from the Materials Project in space group Pnma too but with its atoms arranged differently, lies 10 meV per atom below the crystal."]}, "run_times": {"this_property": ["Our DFT code, r²SCAN single point with density of states (12 atoms, 350 k-points, 2,520-point k-mesh for the density of states, spin-polarised): 1.8 min on 16 vCPUs (Intel Xeon)."]}}